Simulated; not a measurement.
{"guest": "Al", "face": "C49-TiSi₂(021)", "about": "Al in place of Si, from the face inwards. That bears on whether it gathers at the face of a growing film of TiSi2, or is buried in it. The face was cut from the crystal with a = 3.54, b = 13.59, c = 3.57 Å, with Si outermost. By rev-vdW-DF2's static energies this ending would take up more Si even at the film's Si-poor limit, so the real face would probably be partly covered.", "method": "Plane-wave PAW DFT in VASP 6.6.1, with its usual datasets at 450 eV. rev-vdW-DF2 made the structures, from the proposals of the learned potential PET-MAD. RPBE, BEEF-vdW and r²SCAN+rVV10 are single points on those, with all lengths scaled to each one's own lattice. The face is an ideal one, in a small cell with no other defect, and energies are electronic unless they say otherwise. The slab is Ti24Si48, 11.8 Å thick with its lowest 24 atoms held, in a cell of 0.81 nm² by 25.3 Å. Its k-mesh is 2×2 shifted for structures and 4×4 shifted for energies, which are extrapolated from a Gaussian smearing of 0.2 eV, and have a dipole correction. The slab's runs have no spin, and each state was tested for a magnet from one start in rev-vdW-DF2. Against rev-vdW-DF2's, lengths are +0.8% in RPBE, -0.1% in BEEF-vdW, -0.4% in r²SCAN+rVV10. The guest is counted from solid Al, and the atom that it replaces from solid Si, which needn't be in equilibrium with this compound.", "search": "One Si atom was replaced in each of 4 of its planes, which belong to 2 unlike sublattices. Energies are compared within each. At each site, PET-MAD relaxed 32 starts up to 1.5 Å off the site, and DFT the lowest one or two that stayed within 2.4 Å of it and left the other atoms on theirs. Any structure in which whole planes of the film had slid was set aside, even if lower, since these values are for the unfaulted film. The guest may be lower between the atoms, on top of the face, or where a neighbour has filled the site, none of which is sought here, and nor is any barrier.", "known_errors": ["Our check against measurements, mostly quoted ones, had only lone atoms in pure metals, with no halogen and only two on a lattice site. It added the interstitials' zero-point energies. For the deepest H's energy against the enthalpy of solution in the bulk, in 14 cases (H), rev-vdW-DF2 was off by a mean 0.11 eV (24% of their mean size), and by 21% in the changes between them, which met our mark. The first figure is 42% in RPBE, 52% in BEEF-vdW and 23% in r²SCAN+rVV10. For the face's state against the deepest, beside the enthalpy of segregation, in 15 cases (C, S, Si and H), rev-vdW-DF2 was off by a mean 0.29 eV (23% of their mean size), and by 56% in the changes between them, which missed our mark. The first figure is 25% in RPBE, 25% in BEEF-vdW and 30% in r²SCAN+rVV10. Those on a lattice site were off by 0.70 eV (50%) and 0.75 eV (79%), against measurements that we had marked beforehand as weak.", "In random samples, the differences between a case's states and tops moved by a mean 0.01 eV (1% of their mean size) and at most 0.10 eV, in 174 cases, with two more k-points each way in rev-vdW-DF2. Lone atoms' formation energies then moved by a mean 0.01 eV (1% of their mean size) and at most 0.14 eV, in 171 cases. The Bader charges' grid wasn't tested.", "Our DFT code, a second code with its own datasets, differed on the energies between states and tops by a mean 0.02 eV (1% of their mean size) and at most 0.14 eV, in 122 cases, and in r²SCAN+rVV10 by a mean 0.02 eV (1% of their mean size) and at most 0.15 eV, in 122 cases. It didn't repeat the formation energies.", "On lattice sites, a larger slab moved those differences in rev-vdW-DF2 by a mean 0.11 eV (13% of their mean size) and at most 0.53 eV, in 18 cases, and the formation energies by a mean 0.09 eV (5% of their mean size) and at most 0.59 eV, in 20 cases.", "Between the atoms, a larger slab moved those differences in rev-vdW-DF2 by a mean 0.08 eV (4% of their mean size) and at most 0.37 eV, in 9 cases, and the formation energies by a mean 0.05 eV (4% of their mean size) and at most 0.20 eV, in 9 cases.", "With three times the starts, on the same potential, 1 of 119 states and 1 of 15 tops were new or over 0.05 eV lower."], "sites": [{"site_under_the_outermost_atoms_Å": 0.0, "sublattice": "A", "the_guest_lies": "in the site", "formation_energy_eV": {"rev-vdW-DF2": 0.26, "RPBE": 0.33, "BEEF-vdW": 0.31, "r²SCAN+rVV10": 0.33, "range": "0.07 eV, 23% of their mean size", "signs": "agree"}, "energy_over_that_at_5.4_Å_eV": {"rev-vdW-DF2": -0.09, "RPBE": 0.02, "BEEF-vdW": -0.01, "r²SCAN+rVV10": 0.03, "range": "0.12 eV, of values near zero", "signs": "too near zero to tell"}, "in_rev-vdW-DF2": {"move_off_the_site_Å": 0.26, "height_over_the_clean_face's_outermost_atoms_Å": 0.26, "nearest_neighbours_Å": {"Si": [2.5], "Ti": [2.79, 2.79, 2.88, 2.88]}, "bader_charge_e": 0.23, "largest_move_of_a_film_atom_Å": 0.1, "it_and_its_neighbours_Å": "Al 0.00 0.00 0.26; Si -0.22 0.15 -2.23; Ti -0.41 2.44 -1.04; Ti -2.43 -0.48 -1.04; Ti 2.30 0.61 -1.37; Ti 0.24 -2.37 -1.37"}}, {"site_under_the_outermost_atoms_Å": 0.3, "sublattice": "B", "the_guest_lies": "in the site", "formation_energy_eV": {"rev-vdW-DF2": 0.26, "RPBE": 0.32, "BEEF-vdW": 0.31, "r²SCAN+rVV10": 0.33, "range": "0.07 eV, 23% of their mean size", "signs": "agree"}, "energy_over_that_at_5.1_Å_eV": {"rev-vdW-DF2": 0.09, "RPBE": 0.18, "BEEF-vdW": 0.17, "r²SCAN+rVV10": 0.19, "range": "0.10 eV, 63% of their mean size", "signs": "agree"}, "in_rev-vdW-DF2": {"move_off_the_site_Å": 0.19, "height_over_the_clean_face's_outermost_atoms_Å": -0.1, "nearest_neighbours_Å": {"Si": [2.6, 2.6], "Ti": [2.82, 2.87, 2.87]}, "bader_charge_e": 0.45, "largest_move_of_a_film_atom_Å": 0.11, "it_and_its_neighbours_Å": "Al 0.00 0.00 -0.10; Si -0.33 -1.92 -1.83; Si 1.68 0.99 -1.83; Ti 2.19 -1.51 -1.04; Ti -2.54 -0.46 -1.35; Ti -0.46 2.54 -1.35"}}, {"site_under_the_outermost_atoms_Å": 5.1, "sublattice": "B", "the_guest_lies": "in the site", "formation_energy_eV": {"rev-vdW-DF2": 0.16, "RPBE": 0.14, "BEEF-vdW": 0.14, "r²SCAN+rVV10": 0.14, "range": "0.02 eV, 14% of their mean size", "signs": "agree"}, "in_rev-vdW-DF2": {"move_off_the_site_Å": 0.02, "height_over_the_clean_face's_outermost_atoms_Å": -5.09, "nearest_neighbours_Å": {"Si": [2.54, 2.54, 2.55, 2.55, 3.09, 3.09], "Ti": [2.7, 2.72, 2.72, 2.73]}, "bader_charge_e": 1.1, "largest_move_of_a_film_atom_Å": 0.07, "it_and_its_neighbours_Å": "Al 0.00 0.00 -5.09; Si -1.69 -1.00 -3.48; Si 0.34 1.93 -3.48; Si 1.73 0.97 -6.69; Si -0.30 -1.96 -6.69; Ti -2.15 1.49 -4.43; Ti 2.52 0.47 -4.17; Ti 0.45 -2.52 -4.17; Ti -0.75 0.52 -7.66; Si -0.86 2.71 -6.31; Si -2.84 -0.15 -6.31"}}, {"site_under_the_outermost_atoms_Å": 5.4, "sublattice": "A", "the_guest_lies": "in the site", "formation_energy_eV": {"rev-vdW-DF2": 0.35, "RPBE": 0.31, "BEEF-vdW": 0.32, "r²SCAN+rVV10": 0.3, "range": "0.05 eV, 16% of their mean size", "signs": "agree"}, "in_rev-vdW-DF2": {"move_off_the_site_Å": 0.23, "height_over_the_clean_face's_outermost_atoms_Å": -5.52, "nearest_neighbours_Å": {"Si": [2.46, 2.49, 2.97, 2.97], "Ti": [2.61, 2.61, 2.62, 2.62, 2.95, 2.95]}, "bader_charge_e": 0.64, "largest_move_of_a_film_atom_Å": 0.12, "it_and_its_neighbours_Å": "Al 0.00 0.00 -5.52; Si 1.92 -1.33 -6.32; Si 0.62 -0.43 -3.14; Ti -2.05 -0.79 -4.12; Ti 0.01 2.20 -4.11; Ti 1.43 1.21 -7.35; Ti -0.63 -1.77 -7.35; Ti 2.74 0.26 -4.45; Ti 0.72 -2.65 -4.45; Si -0.72 2.65 -6.66; Si -2.73 -0.26 -6.66"}}], "doubts": ["Some of these results are doubtful; see the notes after them."], "notes_on_the_results": {"doubts": ["The state at 0.0 Å isn't the lowest that was found. A structure with the guest over 2.4 Å from the site lies 0.18 eV lower, in rev-vdW-DF2 on the structures' mesh, and such structures weren't sought for themselves."]}, "run_times": ["rev-vdW-DF2 single points on a crystal at several volumes in VASP, 3 runs (1 to 6 atoms): 364 to 1,139 s each on 16 vCPUs (AMD EPYC).", "RPBE single points on a crystal at several volumes in VASP, 3 runs (1 to 6 atoms): 19 to 303 s each on 16 vCPUs (AMD EPYC, Intel Xeon).", "BEEF-vdW single points on a crystal at several volumes in VASP, 3 runs (1 to 6 atoms): 347 to 1,017 s each on 16 vCPUs (AMD EPYC).", "r²SCAN+rVV10 single points on a crystal at several volumes in VASP, 3 runs (1 to 6 atoms): 100 to 1,072 s each on 16 vCPUs (AMD EPYC).", "a search with the learned potential PET-MAD, 5 runs (72 atoms): 45 to 84 s each on 16 vCPUs (AMD EPYC, Intel Xeon).", "rev-vdW-DF2 relaxation of a slab in VASP, with the learned potential PET-MAD choosing the steps, 7 runs (72 atoms): 455 to 1,129 s each on 16 vCPUs (AMD EPYC, Intel Xeon).", "rev-vdW-DF2 single point on a slab in VASP, with Bader's charges by critic2, 5 runs (72 atoms): 879 to 1,786 s each on 16 vCPUs (AMD EPYC, Intel Xeon).", "RPBE, BEEF-vdW and r²SCAN+rVV10 single points on a slab in VASP, 5 runs (72 atoms): 4,184 to 6,951 s each on 16 vCPUs (AMD EPYC, Intel Xeon).", "rev-vdW-DF2 test for spin in VASP, 5 runs (72 atoms): 1,013 to 1,335 s each on 16 vCPUs (AMD EPYC, Intel Xeon)."]}